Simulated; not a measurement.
{"formula": "NbB", "space_group": "Cmcm", "property": "relaxed structure and ground state", "method": {"name": "B3LYP", "program": "dft", "in_general": "The crystal is relaxed with density functional theory in a plane-wave PAW code, using B3LYP, a hybrid functional that was fitted to molecules, with a fifth of exact exchange, with spin. DFT starts from a learned potential's guess (PET-MAD or PET-OMat) where that lies near the starting structure, and from the starting structure too where the guess goes far. A few collinear magnetic orders are tried wherever a moment survives, and the relaxation keeps the starting symmetry unless such an order lowers it. All this is at 0 K, for perfectly ordered crystals, without zero-point energy, spin–orbit coupling, a Hubbard U or long-range dispersion forces. Here r²SCAN relaxes each crystal first and searches its magnetic orders. B3LYP then relaxes it again on a coarser k-mesh, and its energy is corrected to the usual mesh by the change that r²SCAN shows between the two. In HSE06, where we tested it, that leaves an error of about 2 meV per atom in an insulator, and up to 20 in a metal. Where both functionals give a crystal no moments and a gap of over 0.15 eV, and r²SCAN shows that the coarser mesh displaces its structure, that is corrected in the same way."}, "notes": ["B3LYP began from r²SCAN's result, and ran on a coarser k-mesh. Its energy is corrected to the usual mesh by the change that r²SCAN shows between the two, which in a metal leaves it uncertain by 5 to 20 meV per atom."], "structure": {"cell": {"a": 3.317, "b": 8.785, "c": 3.176}, "sites": [["Nb", "4c", 0, 0.1453, 0.25], ["B", "4c", 0, 0.4422, 0.25]], "relaxed_in": "B3LYP", "starting_structure": "a measured one from the Crystallography Open Database", "before_relaxation": {"space_group": "Cmcm", "cell": {"a": 3.298, "b": 8.724, "c": 3.166}, "sites": [["Nb", "4c", 0, 0.146, 0.25], ["B", "4c", 0, 0.444, 0.25]]}}, "values": {"volume_Å3_per_atom": 11.57, "density_g_per_cm3": 7.44, "formation_energy_eV_per_atom": -0.786, "band_gap_eV": 0.0, "magnetic_order": "none"}, "measured": ["Measured at an unlisted temperature: a = 3.298 Å, b = 8.724 Å and c = 3.166 Å (Acta Chemica Scandinavica, 1950; COD 1511254). The relaxed volume is 1.6% larger. In the measured cell, the relaxed fractional coordinates put every atom within 0.02 Å of its measured place."], "notes_on_the_results": {"notes": ["Relaxed NbB: space group Cmcm, 4 atoms in the primitive cell, 11.57 Å³ per atom, 7.44 g/cm³", "Neighbours: Nb has 7 B (4 at 2.42, 2 at 2.44 and 1 at 2.61 Å) and 10 Nb at 2.94 to 3.32 Å. B has 2 B at 1.89 Å (115° apart) and 7 Nb (4 at 2.42, 2 at 2.44 and 1 at 2.61 Å).", "Formation energy: −0.786 eV per atom, from bcc Nb (space group Im-3m) and α-rhombohedral B (space group R-3m).", "Magnetism: no moments. No lower state with moments came from a search in r²SCAN, or from a start with high spins in B3LYP.", "r²SCAN had relaxed the crystal to 11.42 Å³ per atom.", "Band gap (B3LYP): none, so it is a metal."]}, "run_times": {"this_calculation": ["r²SCAN single point, 6 runs (4 atoms): from 3 s (672 k-points, light settings) to 12 s (672 k-points, spin-polarised, light settings) on 4 vCPUs, summing to 42 s.", "r²SCAN relaxation (4 atoms, 864 k-points, 6 steps): 23 s on 4 vCPUs (Intel Xeon).", "r²SCAN relaxation (4 atoms, 4,400 k-points, 7 steps): 23 s on 16 vCPUs (Intel Xeon).", "B3LYP single point, 3 runs (4 atoms, 600 k-points): from 48 s to 1.8 min (spin-polarised) on 16 vCPUs (Intel Xeon), summing to 3.9 min.", "B3LYP relaxation (4 atoms, 600 k-points, 6 steps): 3.7 min on 16 vCPUs (Intel Xeon).", "Together these used 2.2 vCPU-hours."]}}